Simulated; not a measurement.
{"formula": "SrCu5", "space_group": "F-43m", "property": "Bader charges", "method": {"name": "r²SCAN, with Bader's analysis of the density", "program": "our DFT code", "known_error": "In our tests on over 100 crystals, our DFT code's and VASP's mean charges of an element differed by 0.01 e in the median, and by about 0.3 e at most, in perchlorates, where our DFT code's match a calculation with all the electrons."}, "notes": ["A Bader charge is not an oxidation state: in a salt it's usually smaller, and in an alloy it also counts how the atoms share the space.", "Our own script averages the atoms' charges, and gives any maximum of the density on a bond between two like atoms of a non-metal or metalloid to those atoms.", "Electrons between the atoms, as in an electride, count as an atom's unless the density has a maximum there."], "caution": "The crystal's structure or ground state is in some doubt; see the notes after the results.", "structure": {"cell": {"a": 7.155}, "sites": [["Sr", "4a", 0, 0, 0], ["Cu", "4c", 0.25, 0.25, 0.25], ["Cu", "16e", 0.623, 0.623, 0.623]], "relaxed_in": "r²SCAN", "starting_structure": "a guess, made by putting other elements into a known structure and scaling its cell"}, "values": {"mean_charges_e": {"Sr": 1.26, "Cu": -0.25}, "mean_basin_volumes_Å3": {"Sr": 15.8, "Cu": 15.2}}, "ground_state": {"method": "r²SCAN", "program": "our DFT code", "energy_above_hull_meV_per_atom": 140, "magnetic_order": "none"}, "notes_on_the_results": {"notes": ["The remaining notes are on the crystal's structure and ground state.", "Another structure of this formula, a measured one (COD 1524108) in space group P6/mmm, lies 139 meV per atom below the crystal."]}, "run_times": {"this_property": ["Our DFT code, r²SCAN single point with Bader charges (6 atoms, 1,024 k-points): 21 s on 4 vCPUs (Intel Xeon)."]}}